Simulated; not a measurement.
{"material": "Pmmn Cu₃Sn(100) on Pm-3n Cr₃Si(111)", "family": "joints between two conductors", "design": {"substrate": "Cr3Si", "film": "Cu3Sn", "fit": 1}, "method": "One abrupt interface between two stoichiometric slabs in vacuum, at 0 K, with the film strained to the substrate. Indices are on the axes of each space group's standard setting. Each crystal was relaxed beforehand in r²SCAN+rVV10 in VASP. The learned potential PET-MAD ranked its faces and endings, and with D3 chose the arrangement, and but for magnetic metals and some other magnets set the film's thinning and inner displacements and each slab's far face, which DFT holds as they are. r²SCAN+rVV10 in our DFT code (PAW, 480 eV, dipole correction) relaxed up to 6 Å on each side of the interface, and the same atoms of each slab alone, for up to three pairs of endings. The values are those of the pair with the highest work of separation less the cost of its two cuts, which is the potential's less what the bare slabs gain in DFT.", "check_against_measurements": {"summary": "The works were compared with published values for 30 pairs. The 6 pairs of solid elements, whose values rest on estimated surface energies, were 0.27 J/m² off (root mean square), but the 24 of a metal on a carbide, nitride or boride, mostly measured as liquid drops and then raised by 28% (the median by which the solid metals' calculated surface energies exceed their liquids' measured surface tensions), were 1.3 J/m² too high on average, and their differences hardly beat predicting none (1.15 against 1.26 J/m²). The work functions of 41 faces, nearly all of elements, were 0.31 eV off, and 0.11 eV too low on average. Works between other compounds, and the distance, are unchecked. About a fifth of the library was added after this comparison: most of its magnets, ordered alloys and semimetals, every crystal of over 24 atoms, and those with Pr, Nd or a noble gas.", "properties": {"work of separation": {"bar": "missed, with an error in a change of 1.18 J/m², against a bar of 0.45 and 1.44 for predicting no change", "least_change_taken_as_resolved": "1.45 J/m²"}, "contact potential": {"bar": "missed, with an error in a change of 0.41 eV, against a bar of 0.30 and 0.82 for predicting no change", "least_change_taken_as_resolved": "0.45 eV"}}}, "warnings": ["Nothing tests how far the two crystals would react in time, or whether this interface could be grown. Other faces, endings or oxygen contents can give very different values."], "caution": "Some of these results are doubtful; see the notes after them.", "substrate": {"formula": "Cr3Si", "space_group": "Pm-3n", "lattice_lengths_A": [4.466, 4.466, 4.466], "face": "(111)", "cells_in_the_ending": 1, "outer_planes_before_relaxing": "Cr₃, Si at 0.6 Å, Cr₃ at 1.3 Å, Si at 1.9 Å", "on_the_relaxed_bare_face": "each element's outermost atom lies at a depth of 0.0 Å for Cr and 0.5 Å for Si", "bare_work_function_eV": 4.17}, "film": {"formula": "Cu3Sn", "space_group": "Pmmn", "lattice_lengths_A": [4.282, 5.459, 4.757], "face": "(100)", "cells_in_the_ending": 1, "outer_planes_before_relaxing": "Cu₃Sn, Cu₃Sn at 2.1 Å", "on_the_relaxed_bare_face": "each element's outermost atom lies at a depth of 0.0 Å for Sn and 0.3 Å for Cu", "note": "The lattice lengths are the unstrained crystal's, and the bare levels the strained film's.", "bare_work_function_eV": 4.71}, "fit": "4 cells of Cu₃Sn(100) on 3 of Cr₃Si(111), with [01-2] along [1-21], in 103.6 Å² and 204 atoms; the film is strained by +0.2% and −0.4% in the plane and +0.3% along its normal", "values": {"work_of_separation_J_per_m2": 3.33, "shortest_distance_across_A": 2.41, "contact_potential_eV": 0.54}, "standard_errors": {}, "definitions": {"work_of_separation_J_per_m2": "The energy to part the interface into two relaxed slabs, with the film still strained.", "shortest_distance_across_A": "The shortest distance between an atom of the substrate and one of the film.", "contact_potential_eV": "The film's work function less the substrate's, on the bare faces that join."}, "search": ["the learned potential PET-MAD, with D3's dispersion, relaxed 32 placings of 2 pairs of endings, and has a work of separation of 3.47 J/m² for this one", "Cr₃Si ends, before relaxing and in one cell of its face, in Cr₃, Si at 0.6 Å, Cr₃ at 1.3 Å, Si at 1.9 Å", "Cu₃Sn ends, before relaxing and in one cell of its face, in Cu₃Sn, Cu₃Sn at 2.1 Å"], "other_endings": ["in the same DFT with Cr₃Si ending in Si, Cr₃ at 0.6 Å, Si at 1.3 Å, Cr₃ at 1.9 Å, which ranks 0.45 J/m² behind: contact potential +0.07 eV and work of separation 2.88 J/m², with a bare work function of 4.63 eV for Cr₃Si and Cu–Si nearest across (its joined cell's furthest atom, of Cu, moved 0.93 Å)"], "bonding": "shortest distance across 2.41 Å (Cu–Si, the film's atom first); contacts within 1.17 times their covalent radii and 0.7 Å of both atoms' shortest: Cu–Si 7.7 per nm² at 2.41–2.65 Å, Cu–Cr 36.7 per nm² at 2.46–3.07 Å, Sn–Cr 14.5 per nm² at 2.52–3.22 Å", "structure": {"cell_A": [[0.0, 10.939, 0.0], [-9.474, -5.47, 0.0], [0.0, 0.0, 38.4]], "symbols": "Si Cr Cr Cr Si Cr Cr Cr Si Cr Cr Cr Si Cr Cr Cr Si Cr Cr Cr Si Cr Cr Cr Si Cr Cr Cr Si Cr Cr Cr Si Cr Cr Cr Si Cr Cr Cr Si Cr Cr Cr Si Cr Cr Cr Si Cr Cr Cr Si Cr Cr Cr Si Cr Cr Cr Si Cr Cr Cr Si Cr Cr Cr Si Cr Cr Cr Si Cr Cr Cr Si Cr Cr Cr Si Cr Cr Cr Si Cr Cr Cr Si Cr Cr Cr Si Cr Cr Cr Si Cr Cr Cr Si Cr Cr Cr Si Cr Cr Cr Cu Cu Cu Sn Cu Cu Cu Sn Cu Cu Cu Sn Cu Cu Cu Sn Cu Cu Cu Sn Cu Cu Cu Sn Cu Cu Cu Sn Cu Cu Cu Sn Cu Cu Cu Sn Cu Cu Cu Sn Cu Cu Cu Sn Cu Cu Cu Sn Cu Cu Cu Sn Cu Cu Cu Sn Cu Cu Cu Sn Cu Cu Cu Sn Cu Cu Cu Sn Cu Cu Cu Sn Cu Cu Cu Sn Cu Cu Cu Sn Cu Cu Cu Sn Cu Cu Cu Sn Cu Cu Cu Sn Cu Cu Cu Sn", "substrate_atoms": 108, "positions_from_the_learned_potential_A": [[-6.32, -0.0, 7.3], [-2.39, 3.18, 8.07], [-4.71, 1.82, 8.07], [-2.37, 0.48, 8.07], [-6.32, 3.65, 8.67], [-3.87, 4.05, 9.18], [-4.73, 0.1, 9.18], [-7.19, 1.33, 9.18], [-3.16, 1.82, 9.97], [-5.55, 5.01, 10.56], [-7.88, 3.63, 10.56], [-5.52, 2.3, 10.56], [-6.32, 0.0, 11.15], [-3.94, 0.44, 11.83], [-1.56, 1.84, 11.82], [-3.96, 3.2, 11.83], [-6.31, 3.65, 12.49], [-5.53, 1.36, 13.12], [-1.57, 0.0, 13.11], [-8.69, 4.11, 13.11], [-3.16, 1.82, 13.74], [-7.11, 2.26, 14.4], [-4.71, 3.65, 14.4], [-7.12, 5.03, 14.4], [-6.31, 0.0, 15.08], [-2.37, 3.17, 15.69], [-4.71, 1.83, 15.71], [-2.39, 0.46, 15.7], [-6.31, 3.66, 16.23], [-3.98, 4.14, 17.03], [-4.73, -0.08, 17.04], [-7.06, 1.41, 17.0], [-3.12, 1.82, 17.65], [-5.58, 5.02, 18.12], [-7.84, 3.67, 18.12], [-5.49, 2.35, 18.09], [-0.0, -0.0, 7.3], [-5.54, -2.29, 8.07], [-7.87, -3.65, 8.07], [-5.53, 5.95, 8.07], [-0.0, 3.65, 8.67], [-7.03, -1.42, 9.18], [-7.89, 5.57, 9.18], [-0.87, 1.33, 9.18], [-6.31, -3.64, 9.97], [-8.7, -0.46, 10.56], [-1.56, 3.63, 10.56], [-8.68, -3.17, 10.56], [-9.47, -5.47, 11.15], [-7.1, 5.91, 11.83], [-4.72, 7.31, 11.82], [-7.12, -2.27, 11.83], [-9.47, -1.82, 12.49], [-8.69, -4.11, 13.11], [-4.72, 5.47, 13.12], [-2.37, 4.11, 13.12], [-6.31, 7.29, 13.74], [-0.8, 2.27, 14.4], [-7.88, -1.82, 14.4], [-0.8, 5.03, 14.4], [-0.0, 0.01, 15.06], [-5.53, -2.31, 15.69], [-7.88, -3.62, 15.67], [-5.55, 5.94, 15.69], [-0.02, 3.65, 16.24], [-7.16, -1.34, 17.0], [-7.91, 5.42, 17.0], [-0.75, 1.41, 17.0], [-6.33, -3.65, 17.65], [-8.79, -0.48, 18.14], [-1.49, 3.63, 18.27], [-8.68, -3.09, 18.1], [-3.16, 5.47, 7.3], [-8.7, 3.18, 8.07], [-1.56, 7.29, 8.07], [-8.69, 0.48, 8.07], [-3.16, -1.82, 8.67], [-0.71, 9.52, 9.18], [-1.57, 5.57, 9.18], [-4.03, 6.8, 9.18], [-9.47, 1.82, 9.97], [-2.39, -0.46, 10.56], [-4.72, -1.84, 10.56], [-2.36, 7.77, 10.56], [-3.16, 5.47, 11.15], [-0.79, 5.91, 11.83], [-7.88, 1.84, 11.82], [-0.8, 8.67, 11.83], [-3.16, -1.82, 12.49], [-2.38, 6.83, 13.11], [-7.88, -0.0, 13.12], [-5.53, -1.36, 13.12], [-9.47, 1.83, 13.73], [-3.95, 7.73, 14.4], [-1.56, 9.12, 14.39], [-3.96, -0.44, 14.4], [-3.15, 5.47, 15.08], [-8.68, 3.18, 15.68], [-1.54, 7.31, 15.68], [-8.71, 0.46, 15.68], [-3.17, -1.82, 16.22], [-0.84, 9.62, 17.01], [-1.57, 5.41, 17.06], [-3.92, 6.88, 16.99], [-9.42, 1.84, 17.65], [-2.47, -0.58, 18.19], [-4.61, -1.96, 18.2], [-2.25, 7.77, 18.01], [-4.47, 5.44, 30.76], [-2.14, 6.63, 30.77], [-9.33, -0.16, 30.77], [-2.18, 3.93, 31.1], [-0.63, 6.62, 28.69], [-2.9, 5.29, 28.71], [-0.63, 3.98, 28.71], [-2.95, 8.05, 28.7], [-4.46, 5.45, 26.59], [-2.18, 6.62, 26.57], [-9.32, -0.2, 26.57], [-2.19, 3.91, 26.53], [-0.61, 6.57, 24.43], [-2.95, 5.24, 24.37], [-0.64, 4.05, 24.34], [-3.0, 7.94, 24.55], [-4.42, 5.35, 22.1], [-2.06, 6.44, 22.45], [-9.18, -0.11, 22.12], [-2.07, 4.01, 21.5], [-0.93, 6.06, 19.74], [-3.21, 5.58, 19.04], [-9.23, -1.7, 20.22], [-2.82, 7.87, 20.48], [-6.83, 1.33, 30.76], [-4.51, 2.53, 30.77], [-2.23, 1.2, 30.77], [-4.55, -0.17, 31.1], [-2.99, 2.51, 28.69], [-5.27, 1.19, 28.71], [-3.0, -0.12, 28.71], [-5.32, 3.95, 28.7], [-6.83, 1.35, 26.59], [-4.55, 2.52, 26.57], [-2.21, 1.17, 26.57], [-4.56, -0.19, 26.53], [-3.02, 2.48, 24.34], [-5.38, 1.34, 24.47], [-2.85, -0.15, 24.49], [-5.27, 3.98, 24.44], [-6.83, 1.43, 22.21], [-4.43, 2.74, 22.12], [-2.03, 1.41, 22.24], [-4.42, 0.13, 22.43], [-3.72, 3.32, 19.59], [-4.05, 0.9, 19.68], [-2.41, -0.5, 20.68], [-6.2, 3.63, 20.34], [-2.1, 9.54, 30.76], [-9.25, 5.26, 30.77], [-6.96, 3.94, 30.77], [-9.29, 2.56, 31.1], [-7.73, 5.25, 28.69], [-0.53, 9.4, 28.71], [-7.74, 2.62, 28.71], [-0.59, 1.22, 28.7], [-2.09, 9.55, 26.59], [-9.28, 5.26, 26.57], [-6.95, 3.91, 26.57], [-9.29, 2.54, 26.53], [-7.78, 5.32, 24.47], [-0.44, 9.46, 24.43], [-7.67, 2.58, 24.47], [-0.58, 1.27, 24.45], [-2.08, 9.27, 22.65], [-9.44, 5.27, 22.13], [-7.11, 4.05, 22.59], [-9.27, 2.55, 22.1], [-7.51, 5.94, 19.54], [-0.49, 9.06, 19.58], [-8.19, 1.74, 19.8], [-0.61, 0.97, 19.75], [-9.2, -2.77, 30.76], [-6.88, -1.58, 30.77], [-4.6, 8.04, 30.77], [-6.92, 6.66, 31.1], [-5.36, -1.59, 28.69], [-7.64, -2.91, 28.71], [-5.37, 6.72, 28.71], [-7.69, -0.15, 28.7], [-9.19, -2.76, 26.59], [-6.91, -1.58, 26.57], [-4.58, 8.01, 26.57], [-6.92, 6.65, 26.53], [-5.4, -1.65, 24.36], [-7.67, -2.83, 24.39], [-5.4, 6.64, 24.37], [-7.68, -0.15, 24.36], [-9.24, -2.76, 22.4], [-6.96, -1.47, 22.12], [-4.6, 7.86, 22.41], [-6.99, 6.72, 22.08], [-4.83, -1.49, 20.6], [-6.93, -2.44, 19.72], [-5.16, 6.83, 19.93], [-6.42, 0.03, 19.32]], "relaxed_positions_A": [[-6.32, -0.0, 7.3], [-2.39, 3.18, 8.07], [-4.71, 1.82, 8.07], [-2.37, 0.48, 8.07], [-6.32, 3.65, 8.67], [-3.87, 4.05, 9.18], [-4.73, 0.1, 9.18], [-7.19, 1.33, 9.18], [-3.16, 1.82, 9.97], [-5.55, 5.01, 10.56], [-7.88, 3.63, 10.56], [-5.52, 2.3, 10.56], [-6.32, 0.0, 11.15], [-3.94, 0.44, 11.83], [-1.56, 1.84, 11.82], [-3.96, 3.2, 11.83], [-6.31, 3.65, 12.49], [-5.54, 1.36, 13.13], [-1.57, -0.0, 13.12], [-8.68, 4.12, 13.13], [-3.16, 1.82, 13.74], [-7.11, 2.27, 14.42], [-4.72, 3.64, 14.42], [-7.11, 5.03, 14.41], [-6.31, 0.0, 15.11], [-2.39, 3.17, 15.71], [-4.7, 1.82, 15.71], [-2.39, 0.48, 15.7], [-6.31, 3.66, 16.26], [-3.97, 4.12, 17.06], [-4.73, -0.07, 17.09], [-7.09, 1.42, 17.04], [-3.12, 1.81, 17.69], [-5.6, 5.01, 18.16], [-7.83, 3.64, 18.16], [-5.5, 2.35, 18.13], [-0.0, -0.0, 7.3], [-5.54, -2.29, 8.07], [-7.87, -3.65, 8.07], [-5.53, 5.95, 8.07], [-0.0, 3.65, 8.67], [-7.03, -1.42, 9.18], [-7.89, 5.57, 9.18], [-0.87, 1.33, 9.18], [-6.31, -3.64, 9.97], [-8.7, -0.46, 10.56], [-1.56, 3.63, 10.56], [-8.68, -3.17, 10.56], [-9.47, -5.47, 11.15], [-7.1, 5.91, 11.83], [-4.72, 7.31, 11.82], [-7.12, -2.27, 11.83], [-9.47, -1.82, 12.49], [-8.69, -4.11, 13.13], [-4.72, 5.46, 13.13], [-2.37, 4.12, 13.14], [-6.31, 7.3, 13.74], [-0.81, 2.27, 14.41], [-7.88, -1.83, 14.43], [-0.79, 5.03, 14.41], [-0.01, 0.01, 15.09], [-5.54, -2.3, 15.7], [-7.87, -3.64, 15.7], [-5.55, 5.96, 15.7], [-0.03, 3.66, 16.27], [-7.15, -1.36, 17.04], [-7.91, 5.44, 17.04], [-0.77, 1.4, 17.04], [-6.32, -3.63, 17.71], [-8.81, -0.48, 18.16], [-1.51, 3.62, 18.29], [-8.68, -3.07, 18.14], [-3.16, 5.47, 7.3], [-8.7, 3.18, 8.07], [-1.56, 7.29, 8.07], [-8.69, 0.48, 8.07], [-3.16, -1.82, 8.67], [-0.71, 9.52, 9.18], [-1.57, 5.57, 9.18], [-4.03, 6.8, 9.18], [-9.47, 1.82, 9.97], [-2.39, -0.46, 10.56], [-4.72, -1.84, 10.56], [-2.36, 7.77, 10.56], [-3.16, 5.47, 11.15], [-0.79, 5.91, 11.83], [-7.88, 1.84, 11.82], [-0.8, 8.67, 11.83], [-3.16, -1.82, 12.49], [-2.38, 6.83, 13.13], [-7.88, -0.01, 13.13], [-5.53, -1.36, 13.13], [-9.47, 1.83, 13.73], [-3.96, 7.74, 14.41], [-1.56, 9.11, 14.41], [-3.95, -0.44, 14.42], [-3.15, 5.47, 15.12], [-8.69, 3.18, 15.69], [-1.53, 7.29, 15.68], [-8.7, 0.48, 15.69], [-3.16, -1.82, 16.26], [-0.81, 9.61, 17.05], [-1.57, 5.42, 17.11], [-3.93, 6.88, 17.03], [-9.44, 1.84, 17.69], [-2.43, -0.56, 18.22], [-4.61, -1.94, 18.24], [-2.27, 7.76, 18.06], [-4.46, 5.44, 30.83], [-2.13, 6.64, 30.84], [-9.32, -0.16, 30.84], [-2.17, 3.94, 31.18], [-0.62, 6.62, 28.76], [-2.89, 5.3, 28.78], [-0.63, 3.99, 28.78], [-2.95, 8.06, 28.77], [-4.45, 5.46, 26.66], [-2.17, 6.63, 26.65], [-9.31, -0.19, 26.65], [-2.18, 3.92, 26.61], [-0.61, 6.58, 24.49], [-2.91, 5.25, 24.43], [-0.62, 4.06, 24.42], [-2.98, 7.97, 24.63], [-4.44, 5.35, 22.19], [-2.06, 6.47, 22.5], [-9.2, -0.11, 22.19], [-2.08, 4.01, 21.57], [-0.97, 6.04, 19.79], [-3.23, 5.55, 19.08], [-9.25, -1.67, 20.27], [-2.85, 7.88, 20.51], [-6.83, 1.34, 30.83], [-4.5, 2.53, 30.84], [-2.22, 1.21, 30.84], [-4.54, -0.17, 31.18], [-2.99, 2.52, 28.76], [-5.26, 1.2, 28.78], [-2.99, -0.11, 28.78], [-5.31, 3.96, 28.77], [-6.82, 1.35, 26.66], [-4.54, 2.53, 26.65], [-2.21, 1.18, 26.65], [-4.55, -0.18, 26.61], [-3.02, 2.45, 24.42], [-5.38, 1.36, 24.51], [-2.82, -0.15, 24.55], [-5.25, 4.01, 24.54], [-6.82, 1.4, 22.27], [-4.44, 2.75, 22.21], [-2.02, 1.41, 22.29], [-4.39, 0.13, 22.48], [-3.7, 3.29, 19.65], [-4.09, 0.85, 19.69], [-2.41, -0.48, 20.73], [-6.19, 3.62, 20.39], [-2.09, 9.54, 30.83], [-9.24, 5.27, 30.84], [-6.95, 3.95, 30.84], [-9.28, 2.57, 31.18], [-7.72, 5.26, 28.76], [-0.52, 9.4, 28.78], [-7.73, 2.62, 28.78], [-0.58, 1.22, 28.77], [-2.08, 9.56, 26.66], [-9.27, 5.26, 26.65], [-6.94, 3.91, 26.65], [-9.28, 2.55, 26.61], [-7.77, 5.29, 24.53], [-0.45, 9.47, 24.49], [-7.67, 2.61, 24.54], [-0.55, 1.3, 24.53], [-2.08, 9.26, 22.68], [-9.43, 5.28, 22.23], [-7.04, 4.02, 22.65], [-9.25, 2.56, 22.17], [-7.5, 5.92, 19.57], [-0.5, 9.05, 19.61], [-8.22, 1.73, 19.87], [-0.57, 0.92, 19.78], [-9.19, -2.76, 30.83], [-6.87, -1.57, 30.84], [-4.59, 8.05, 30.84], [-6.91, 6.67, 31.18], [-5.35, -1.58, 28.76], [-7.63, -2.9, 28.78], [-5.36, 6.73, 28.78], [-7.68, -0.14, 28.77], [-9.19, -2.75, 26.66], [-6.9, -1.57, 26.65], [-4.57, 8.02, 26.65], [-6.92, 6.65, 26.61], [-5.38, -1.63, 24.41], [-7.64, -2.83, 24.45], [-5.39, 6.68, 24.44], [-7.67, -0.13, 24.44], [-9.25, -2.74, 22.44], [-6.97, -1.49, 22.2], [-4.58, 7.87, 22.45], [-6.98, 6.7, 22.13], [-4.88, -1.48, 20.66], [-6.95, -2.47, 19.8], [-5.17, 6.8, 19.98], [-6.46, 0.01, 19.34]], "largest_force_eV_per_A": 0.048}, "notes_on_the_results": {"warnings": ["The joined cell has rearranged, moving an atom of Sn in Cu₃Sn by 1.5 Å, and another search could end elsewhere."]}, "run_times": ["structure search with the learned potential PET-MAD and D3 (204 atoms): 621 s on 16 vCPUs (AMD EPYC).", "r²SCAN+rVV10 relaxation of a slab in our DFT code, 5 runs (96 to 204 atoms): 103 to 1,203 s each on 16 vCPUs (AMD EPYC).", "r²SCAN+rVV10 single point of a slab in our DFT code, 2 runs (204 atoms): 575 to 698 s each on 60 vCPUs (Intel Xeon).", "r²SCAN+rVV10 single point of a slab in our DFT code, 3 runs (96 to 108 atoms): 145 to 275 s each on 16 vCPUs (AMD EPYC)."]}